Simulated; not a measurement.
{"formula": "Ca5SnSe6", "space_group": "C2/m", "property": "effective masses", "method": {"name": "r²SCAN+rVV10 without spin–orbit coupling or phonons, as the bare bands' conductivity masses, averaged over each edge's carriers at 300 K", "program": "The DFT code and BoltzTraP2 26.3.1", "known_error": "In our tests against HSE06 with spin–orbit coupling, r²SCAN's mean masses were 8% off for the electrons of 12 semiconductors and 13% off for the holes of nine, which were mostly too light."}, "notes": ["A carrier's mass is the harmonic mean over directions.", "The distance to the next band is the least at one k-point, among the states within 0.1 eV of the edge.", "Coordinates of k are in the reciprocal axes of the conventional cell.", "The remaining notes are on the crystal's structure and ground state.", "The gap in r²SCAN+rVV10 is typically 20 to 30% too narrow, by our tests."], "structure": {"cell": {"a": 7.272, "b": 12.596, "c": 7.268, "beta": 109.49}, "sites": [["Ca", "2a", 0, 0, 0], ["Ca", "4g", 0, 0.3353, 0], ["Ca", "4h", 0, 0.1672, 0.5], ["Sn", "2d", 0, 0.5, 0.5], ["Se", "4i", 0.2464, 0, 0.7521], ["Se", "8j", 0.2471, 0.1687, 0.2476]], "relaxed_in": "r²SCAN+rVV10", "starting_structure": "a calculated one from the Alexandria database"}, "values": {"electron_mass_mₑ": 0.43, "electron_masses_by_direction_mₑ": {"at 2° from [101]": 0.41, "along b": 0.42, "at 2° from [10−1]": 0.47}, "electron_density_of_states_mass_mₑ": 0.94, "effective_density_of_conduction_states_at_300_K_per_cm3": 2.3e+19, "conduction_bottom_at": "zone-boundary point k = (0, 1, 0)", "distance_to_the_next_conduction_band_eV": 0.55, "hole_mass_mₑ": 2.1, "hole_masses_by_direction_mₑ": {"at 6° from [101]": 1.1, "along b": 2.7, "at 7° from [10−1]": 6.6}, "hole_density_of_states_mass_mₑ": 3.8, "effective_density_of_valence_states_at_300_K_per_cm3": 1.8e+20, "valence_top_at": "near k = (0.22, 0, 0.31)", "distance_to_the_next_valence_band_eV": 0.78}, "ground_state": {"method": "r²SCAN+rVV10", "program": "dft", "energy_above_hull_meV_per_atom": 26, "magnetic_order": "none"}, "run_times": {"this_property": ["r²SCAN+rVV10 single point with band energies, 6 runs (12 atoms, 36 k-points): from 15 s (bands at 63 k-points) to 27 s (bands at 320 k-points) on 16 vCPUs (AMD EPYC), summing to 2.1 min.", "r²SCAN+rVV10 single point with band energies (12 atoms, 36 k-points, bands at 1 k-point): 17 s on 4 vCPUs (AMD EPYC).", "BoltzTraP2, band interpolation and Boltzmann transport (12 atoms, 3 bands, 702 irreducible k-points): 23 s on 4 vCPUs (AMD EPYC).", "Together these used 36 vCPU-minutes."]}}